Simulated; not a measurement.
{"formula": "InP", "space_group": "P6_3mc", "property": "point defect", "of": {"defect": "interstitial In"}, "method": {"name": "HSE06 supercell at one k-point, with the atoms held where r²SCAN+rVV10 left them after a search in PBEsol, and corrected for its size", "program": "VASP 6.6.1, with our DFT code for the band gap and the permittivities, and pydefect 0.10.1 for the correction", "known_error": "This sort of defect wasn't checked systematically, but donors' levels deeper than 0.1 eV were 0.3 eV from measured ones on average, and anion vacancies' 0.5 eV."}, "notes": ["Charges from +3 to −3 were calculated, in a supercell of 48 atoms whose images lie 10.8 Å apart. There, at one mean-value k-point, away from Γ, VASP relaxed 21 defect structures with PBEsol, and then, with r²SCAN+rVV10, the best at each charge that the defect held. A relaxation stops, often at its first step in the second functional, once it is predicted to gain under 4 meV more in the first or 8 meV in the second, and that gain is counted. One that runs out of steps may have up to 50 meV left. The size correction (after Kumagai and Oba) uses a static permittivity of 11.8 to 12.5 by axis.", "Each charge's spin was chosen in PBEsol, at a k-point that splits degenerate levels, so a higher one may be the true one. Only the nearest neighbours are listed, so longer bonds may be left out.", "A shallow level's depth isn't the hybrid's own, since the model takes its mass and permittivity from the study in r²SCAN.", "The remaining notes are on the crystal's structure and ground state.", "The gap in r²SCAN+rVV10 is typically 20 to 30% too narrow, by our tests."], "caution": "Some of these results are doubtful; see the notes after them.", "values": {"host_band_gap_eV": 1.48, "stable_charges": [2, 1, 0], "transition_levels": [{"charges": "+2/+1", "above_valence_band_eV": 0.28, "below_conduction_band_eV": 1.19}, {"charges": "+1/0", "above_valence_band_eV": 1.48, "below_conduction_band_eV": 0.0, "kind": "shallow donor"}]}, "structure": {"cell": {"a": 4.155, "c": 6.82}, "sites": [["In", "2b", "1/3", "2/3", 0], ["P", "2b", "1/3", "2/3", 0.3745]], "relaxed_in": "r²SCAN+rVV10", "starting_structure": "a calculated one from the Open Quantum Materials Database"}, "ground_state": {"method": "r²SCAN+rVV10", "program": "our DFT code", "energy_above_hull_meV_per_atom": 0, "magnetic_order": "none"}, "notes_on_the_results": {"notes": ["VASP then ran HSE06 on four of the defect's structures and on the perfect cell, with the atoms held. Those are the states that were stable in r²SCAN or might become so, and the hybrid hasn't tested any other charge. The valence-band top is the perfect cell's highest level, moved by r²SCAN's step from its k-point to the true top, and the gap of 1.5 eV is HSE06's by our DFT code.", "As the Fermi level rises through the gap, the defect's charge goes from +2 to +1, then 0. (+2/+1) lies 0.28 eV above the valence-band top and 1.19 eV below the conduction-band bottom. (+1/0) is shallow: no deeper state of its electron was found, and a hydrogen-like model with a calculated band mass of 0.1 free-electron masses binds it by under 0.01 eV. No negative state was found to be stable in the gap.", "Counting from the valence-band top, the study from r²SCAN+rVV10's energies, in the same gap, has (+2/+1) at 0.25 eV; (+1/0) shallow, under 0.01 eV from the conduction-band bottom by a hydrogen-like model.", "At a charge of +2, with one unpaired electron and 42% of the atoms' spin on one In, it has 6 P at 2.73 to 3.16 Å and 3 In at 2.95 to 2.99 Å. At a charge of +1, it has 6 P at 2.78 to 3.13 Å and 6 In at 2.93 to 3.35 Å.", "At a charge of −3 at least one starting structure didn't settle, or rearranged the whole cell, and is left out. That near the valence-band top, and at so high a charge, (+2/+1) may not lie in the gap at all, given the error of the correction for the cell's size.", "Another form of this crystal is 5 meV per atom lower, so this one may be unstable to a distortion that this supercell can't hold."]}, "run_times": {"this_property": ["Our DFT code, r²SCAN single point, 2 runs (4 atoms): 5 s (144 k-points) and 6 s (486 k-points) on 4 vCPUs (AMD EPYC).", "Our DFT code, r²SCAN single point with band energies, 3 runs (4 atoms): from 6 s (245 k-points, bands at 4 k-points) to 9 s (144 k-points, bands at 3 k-points) on 4 vCPUs, summing to 23 s.", "Our DFT code, HSE06 single point (4 atoms, 196 k-points): 13 s on 16 vCPUs (AMD EPYC).", "Our DFT code, r²SCAN DFPT Γ-point phonons, permittivity and Born charges with their ground state (4 atoms, 320 k-points, 847-point k-mesh for the density and further k-points of its own for the field's response): 73 s on 4 vCPUs (AMD EPYC).", "pydefect, finite-size charge corrections, 28 runs: 1 to 3 s each on 4 vCPUs, summing to 62 s.", "Its runs, timed or not, include those on the perfect crystal, and the semilocal search for the defect's structures."]}}